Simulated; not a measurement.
{"formula": "Sc2O3", "space_group": "Ia-3", "property": "core-level binding energy in X-ray photoemission", "of": {"line": "O 1s"}, "method": {"name": "HSE06 without the valence electrons' spin–orbit coupling, with a core electron taken out of one atom in a supercell of 40 atoms, and the valence electrons relaxed (ΔSCF)", "program": "our DFT code", "known_error": "In our tests without moments, this calculation in HSE06 missed 25 measured lines of B to Ti by 0.45 eV on average, mostly on the low side."}, "notes": ["The hole leaves the supercell charged. Our DFT code adds 0.63 eV for its periodic images, with the electrons' permittivity of 4.3 that it gives in r²SCAN.", "Counted from the valence band's top, an energy tells as much of that top as of the atom's charge, and a spectrum that is counted from the Fermi level would lie higher.", "The energies are the calculation's own, with no measured line to set their scale. In the supercell, our DFT code's search for a lower state of the electrons was off. Satellites, vibrations and surfaces are left out.", "The remaining notes are on the crystal's structure and ground state.", "The gap in r²SCAN is typically 20 to 30% too narrow, by our tests."], "caution": "The crystal's structure or ground state is in some doubt; see the notes after the results.", "structure": {"cell": {"a": 9.836}, "sites": [["Sc", "8a", 0, 0, 0], ["Sc", "24d", 0.2859, 0, 0.25], ["O", "48e", 0.0955, 0.1415, 0.6312]], "relaxed_in": "r²SCAN", "starting_structure": "a measured one from the Crystallography Open Database"}, "values": {"binding_energy_from_the_valence_band_top_eV": 526.17, "counted_from": "the valence band's top"}, "ground_state": {"method": "r²SCAN", "program": "our DFT code", "energy_above_hull_meV_per_atom": 0, "magnetic_order": "none"}, "notes_on_the_results": {"notes": ["The same calculation in plain r²SCAN gives 527.57 eV. Part of that difference is the core's own, and alike in all of the element's crystals.", "The remaining notes are on the crystal's structure and ground state.", "Only estimates put some other structures of this formula higher, so one may still be lower. They rest partly on a stored DFT result in ABINIT's r²SCAN, shifted by a fit to the scale of our DFT code's r²SCAN, and partly on a structure that a learned potential relaxed, and DFT didn't."]}, "run_times": {"this_property": ["Our DFT code, HSE06 single point (40 atoms, 2×2×2 k-mesh): 16 s on 16 vCPUs (AMD EPYC).", "Our DFT code, r²SCAN DFPT permittivity and Born charges with their ground state (40 atoms, 3×3×3 k-mesh, 3×3×3 k-mesh for the density and further k-points of its own for the field's response): 25 s on 16 vCPUs (AMD EPYC).", "pydefect, image-charge correction: 1 s on 4 vCPUs (AMD EPYC).", "Our DFT code, HSE06 ΔSCF core-level binding energy from a ground state and a spin-polarised core-hole run (40 atoms, 2×2×2 k-mesh): 9.3 min on 16 vCPUs (AMD EPYC).", "Our DFT code, r²SCAN single point (40 atoms, 2×2×2 k-mesh): 10 s on 4 vCPUs (AMD EPYC).", "Our DFT code, r²SCAN ΔSCF core-level binding energy from a ground state and a spin-polarised core-hole run (40 atoms, 2×2×2 k-mesh): 26 s on 16 vCPUs (AMD EPYC).", "Together these used 2.8 vCPU-hours."]}}